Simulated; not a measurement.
{"formula": "IrSi3", "space_group": "P6_3mc", "property": "relaxed structure and ground state", "method": {"name": "PBEsol", "program": "dft", "in_general": "The crystal is relaxed with density functional theory in a plane-wave PAW code, using PBEsol, a GGA functional, with spin. DFT starts from a learned potential's guess (PET-MAD or PET-OMat) where that lies near the starting structure, and from the starting structure too where the guess goes far. A few collinear magnetic orders are tried wherever a moment survives, and the relaxation keeps the starting symmetry unless such an order lowers it. All this is at 0 K, for perfectly ordered crystals, without zero-point energy, spin–orbit coupling, a Hubbard U or long-range dispersion forces."}, "structure": {"cell": {"a": 4.745, "c": 6.292}, "sites": [["Ir", "2b", "1/3", "2/3", 0], ["Si", "6c", 0.1672, 0.8328, 0.3313]], "relaxed_in": "PBEsol", "starting_structure": "a calculated one from the Materials Project", "before_relaxation": {"space_group": "P6_3mc", "cell": {"a": 4.778, "c": 6.423}, "sites": [["Ir", "2b", "1/3", "2/3", 0], ["Si", "6c", 0.1673, 0.8327, 0.3268]]}}, "values": {"volume_Å3_per_atom": 15.34, "density_g_per_cm3": 7.48, "formation_energy_eV_per_atom": 0.023, "band_gap_eV": 0.0, "magnetic_order": "none"}, "notes_on_the_results": {"notes": ["Relaxed IrSi₃: space group P6_3mc, 8 atoms in the primitive cell, 15.34 Å³ per atom, 7.48 g/cm³", "Neighbours: Ir has 9 Si (3 at 2.49 and 6 at 2.60 Å). Si has 4 Si (2 at 2.37 and 2 at 2.38 Å) and 3 Ir (1 at 2.49 and 2 at 2.60 Å).", "Formation energy: 0.023 eV per atom, from fcc Ir (space group Fm-3m) and Si (space group Fd-3m).", "Magnetism: no moments. No lower state came from starting with parallel or opposed spins.", "Band gap (PBEsol): none, so it is a metal. The density of states at the Fermi level, averaged over about 0.1 eV, is 0.77 per eV per atom."]}, "run_times": {"this_calculation": ["The learned potential PET-MAD, first guess at the structure, which DFT may not use (8 atoms): 11 s on 4 vCPUs (Intel Xeon).", "PBEsol single point, 9 runs: from 4 s (8 atoms, 384 k-points, light settings) to 16 s (16 atoms, 192 k-points, spin-polarised, light settings) on 4 vCPUs (AMD EPYC), summing to 76 s.", "PBEsol single point (16 atoms, 192 k-points, spin-polarised, light settings): 32 s on 16 vCPUs (Intel Xeon).", "PBEsol relaxation (8 atoms, 384 k-points, 7 steps): 9 s on 4 vCPUs (AMD EPYC).", "PBEsol single point with band energies (8 atoms, 567 k-points, bands at 162 k-points): 12 s on 4 vCPUs (AMD EPYC).", "Together these used 16 vCPU-minutes."]}}